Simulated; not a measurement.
{"formula": "NaBF4", "space_group": "Cmcm", "property": "relaxed structure and ground state", "method": {"name": "optB86b-vdW", "program": "VASP 6.6.1", "in_general": "The crystal is relaxed with density functional theory in VASP, a plane-wave PAW code, using optB86b-vdW, a nonlocal van der Waals functional, with spin. DFT starts from a learned potential's guess (PET-MAD or PET-OMat) where that lies near the starting structure, and from the starting structure too where the guess goes far. A few collinear magnetic orders are tried wherever a moment survives, and the relaxation keeps the starting symmetry unless such an order lowers it. All this is at 0 K, for perfectly ordered crystals, without zero-point energy, spin–orbit coupling or a Hubbard U. VASP gives the energies, forces and stresses, and our own optimiser moves the atoms and the cell, with the stress corrected for the finite cutoff."}, "structure": {"cell": {"a": 6.816, "b": 6.154, "c": 6.826}, "sites": [["Na", "4c", 0, 0.1492, 0.25], ["B", "4c", 0, 0.6515, 0.25], ["F", "8f", 0, 0.2134, 0.5824], ["F", "8g", 0.1683, 0.5176, 0.25]], "relaxed_in": "optB86b-vdW", "starting_structure": "a measured one from the Crystallography Open Database", "before_relaxation": {"space_group": "Cmcm", "cell": {"a": 6.837, "b": 6.262, "c": 6.792}, "sites": [["Na", "4c", 0, 0.1552, 0.25], ["B", "4c", 0, 0.6608, 0.25], ["F", "8f", 0, 0.208, 0.5846], ["F", "8g", 0.1644, 0.5312, 0.25]]}}, "values": {"volume_Å3_per_atom": 11.93, "density_g_per_cm3": 2.55, "formation_energy_eV_per_atom": -3.05, "band_gap_eV": 8.1, "least_direct_gap_eV": 8.37, "magnetic_order": "none"}, "measured": ["Measured at an unlisted temperature: a = 6.837 Å, b = 6.262 Å and c = 6.792 Å (Brunton, Acta Crystallographica B, 1968; COD 9007507). The relaxed volume is 1.5% smaller. In the measured cell, the relaxed fractional coordinates put every atom within 0.09 Å of its measured place."], "notes_on_the_results": {"notes": ["Relaxed NaBF₄: space group Cmcm, 12 atoms in the primitive cell, 11.93 Å³ per atom, 2.55 g/cm³", "Neighbours: Na has 8 F at 2.30 to 2.54 Å. B has 4 F at 1.41 Å. F1 has 1 B at 1.41 Å and 2 Na at 2.30 and 2.51 Å. F2 has 1 B at 1.41 Å and 2 Na at 2.40 and 2.54 Å. The shortest Na–Na distance is 3.88 Å.", "Formation energy: −3.050 eV per atom, from bcc Na (space group Im-3m), α-rhombohedral B (space group R-3m) and F₂ molecules.", "Magnetism: no moments survive from a start with parallel spins.", "Band gap (optB86b-vdW): 8.10 eV, indirect, from the zone-boundary point k = (1, 0, 0) to Γ. The least direct gap is 8.37 eV, at Γ. Here k is in the reciprocal axes of the conventional cell."]}, "run_times": {"this_calculation": ["VASP, optB86b-vdW single point, 2 runs (12 atoms): 61 s (144 k-points) and 1.7 min (32 k-points, spin-polarised, light settings) on 16 vCPUs.", "The learned potential PET-OMat, finite-difference Hessian to precondition DFT's relaxation (12 atoms): 9 s on 4 vCPUs (AMD EPYC).", "VASP, optB86b-vdW relaxation (12 atoms, 32 k-points, 3 steps): 50 s on 16 vCPUs (AMD EPYC).", "VASP, optB86b-vdW single point with band energies (12 atoms, 72 k-points, bands at 116 k-points): 1.8 min on 16 vCPUs (Intel Xeon).", "Together these used 87 vCPU-minutes."]}}